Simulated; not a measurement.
{"formula": "V2MoPt", "space_group": "P4/mmm", "property": "magnetic ground state among collinear orders", "method": {"name": "r²SCAN", "program": "dft", "known_error": "On metals of V to Ni other than oxides and halides in our tests, it told rightly whether a magnet has a net moment or is an antiferromagnet in 82 of 96, made strong magnets' net moments 14% too large on average, and gave moments to 13 of 22 that have no magnetic order. Its competing phases and elements may have used any of our builds. Put on one zero, their energies agreed within 0.13 meV per atom in nine of ten, but about one magnetic run in fifty ended in another state."}, "notes": ["The moments are spins alone, and a site's is that within a sphere whose radius is about 0.4 of its atom's shortest bond.", "The values with spin–orbit coupling rest on a further run, with no atom moved and the spins started along c. All the others leave it out.", "Plain r²SCAN's moments in the antiferromagnetic metals that we tested were about right where the measured ones are large, but 1 to 2 μB too high where those are about 2 μB or less. Plain r²SCAN also gives moments, small or large, to many metals that have no magnetic order."], "caution": "Some of these results are doubtful; see the notes after them.", "values": {"magnetic_order": "antiferromagnetic", "kind_of_order_is_decided_in_this_method": false, "net_moment_μB_per_formula_unit": 0.0, "site_moments_μB": {"V": [0.73, -0.73], "Pt": [0.14, -0.14]}, "with_spin_orbit": {"sizes_of_spin_moments_μB": {"V": 0.72, "Pt": 0.15}}, "without_it_on_the_same_k_points": {"sizes_of_spin_moments_μB": {"V": 0.75, "Pt": 0.16}}, "list_of_orders": [{"order": "the ground state's order (spins opposed in all of the V–V pairs at 2.86 Å and none at 3.11 Å)", "energy_meV_per_magnetic_atom": -2.2}, {"order": "Mo opposed to V (spins opposed in all of the Mo–V pairs at 2.62 Å, none of the V–V pairs at 2.86 Å and none at 3.11 Å) (0.4 μB on Mo)", "energy_meV_per_magnetic_atom": 0}, {"order": "spins opposed in none of the V–V pairs at 2.86 Å and 4/5 at 3.11 Å (0.2 μB on V)", "energy_meV_per_magnetic_atom": 11.7}]}, "structure": {"cell": {"a": 3.097, "c": 6.006}, "sites": [["V", "2g", 0, 0, 0.2378], ["Mo", "1c", 0.5, 0.5, 0], ["Pt", "1d", 0.5, 0.5, 0.5]], "relaxed_in": "r²SCAN", "starting_structure": "a calculated one from the Alexandria database"}, "ground_state": {"method": "r²SCAN", "program": "dft", "energy_above_hull_meV_per_atom": 116}, "notes_on_the_results": {"notes": ["By their coarse meshes of k-points, the list's energies can be several meV off.", "The magnetic order is undecided, since the lowest states are too close to rank with confidence. One of them has a net moment of 1.3 μB per formula unit, and the values are for another. Spins are opposed in all of the V–V pairs at 2.86 Å and in none at 3.10 Å. The spins form (001) layers 2.9 to 3.1 Å apart, two up and two down.", "This is the lowest state found from 15 collinear starts. The list's distances and energies, per V, are from rougher runs with fewer k-points, on the structure relaxed from parallel spins. With the two compared states relaxed and with the full k-points, this state lies 0.9 meV per V below the state that parallel spins led to. Some spins of a parallel start turned over by themselves, so there is no relaxed parallel state to compare with. The list leaves out further states, from +14.4 up."]}}